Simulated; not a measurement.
{"material": "amorphous SiO₂/largely crystalline HfO₂ with an oxide layer of 75% P and 25% Ge", "family": "dipole layers between amorphous silica and largely crystalline hafnia", "design": {"dopant": "P", "codopant": "Ge", "share": 25}, "added_cations_1e14_per_cm2": {"Ge": 1.81, "P": 5.44}, "method": "Learned potentials made this structure. NEP89 quenched the two films, and PET-MAD relaxed them, and then, with every mass set to 25 u, melted the middle of the stack at 5000 K, held it at 3200 K for 4.5 ps, cooled it to 1400 K in 9 ps and then to 100 K, and relaxed it. r²SCAN at 500 eV (PAW, Γ point, dipole correction) then relaxed it for up to 12 steps, towards 0.12 eV/Å. Atoms tagged 0 stayed where the potentials put them, and those tagged 2 moved as one body. The undoped stacks' and crystalline oxides' values were calculated beforehand in the DFT code, with the same PAW files. A threshold shift is the vacuum step of a blank, which is the same stack with a layer of HfO₂, less this stack's. In trials with P alone, no chain of bonds joined the silica to the hafnia in 3 of 16 cells. The shift of such a cell is that of two separate faces with the oxide between them, and not of a bonded gate stack.", "check_against_measurements": "This method missed its check: for six elements, differences between mean shifts were 0.32 V off, where 0.25 was allowed and predicting no change gives 0.44. That supports a large change's direction, and not its size. The other quantities are unchecked. No measured shift was compared for Ge. No measured shift was compared for P.", "limits": "There is no silicon channel, gate metal or fixed charge, and the layer was put at the interface by hand. The potentials have no explicit long-range electrostatics. PET-MAD's energies favour large dipoles more than r²SCAN's do, so it probably exaggerates differences between layers. The slab's free faces can set its gap. The melt's height is fixed by an assumed volume for each oxide, which the added thickness mostly repeats.", "note": "This is one small glass. Its step scatters from glass to glass by 0.6 to 1.2 V, depending on the layer, so only the mean of many is a prediction. A state's shares are as the DFT code divides it among the atoms, and another division would give other shares.", "zero_of_the_shifts": "The blank only adds HfO₂ to HfO₂, which should shift nothing, yet its vacuum step lies 0.26 ± 0.05 V from that of the stack with no layer, for an unknown cause. So the zero of these shifts is unsure by about that much, and those from the blank were mostly more negative than the measured ones. This layer's mean shift is negative from the blank and positive from the stack with no layer, so the calculation doesn't show which way it moves a threshold.", "threshold_shift_of_all_cells_V": {"mean": -0.185, "standard_error": 0.107, "cells": 119, "mean_from_the_stack_with_no_layer": 0.08}, "r2SCAN": {"vacuum_step_hafnia_less_silica_eV": -2.327, "slab_gap_eV": 2.911, "highest_filled_state_shares": {"O": 0.95, "Si": 0.05, "Hf": 0.0, "P": 0.0, "Ge": 0.0}, "lowest_empty_state_shares": {"O": 0.53, "Si": 0.0, "Hf": 0.22, "P": 0.04, "Ge": 0.21}, "threshold_shift_V": 1.377, "largest_force_left_eV_per_angstrom": 0.204, "dopants": {"Ge": {"effective_coordination_number": 4.39, "oxygen_bond_angstrom": 1.798, "share_of_its_oxygens_on_Si": 0.0, "share_of_its_oxygens_on_Hf": 0.56}, "P": {"effective_coordination_number": 3.95, "oxygen_bond_angstrom": 1.532, "share_of_its_oxygens_on_Si": 0.13, "share_of_its_oxygens_on_Hf": 0.65}}, "Si_O_Si_bridges": 47, "oxygens_on_one_Si": 3, "O_O_bonds": 0}, "structure_from_the_learned_potentials": {"cell_angstrom": [10.5, 10.5, 30.0], "elements": "O O O O Si O O Si O O O Si O O Si O O Si O O O O O O O O O O Si O Si O Si O O Si O Si O O O O Si O Si O O Si O O Si Si Si O O Si O O O O O Si Si O Si Si O Si Si Si O O O O O O O O O O Hf Hf Hf Hf Hf O Hf O O Hf Hf O O O O O O O O Hf O O O Hf Hf O Hf O O Hf Hf O Hf O O Hf O O O O O O Hf O O Hf Hf Hf O O Hf Hf Hf O Hf O O O O O O O O O O O P O Ge P O O O O O O P O O O P Ge O P P O O O O O O", "tags": "010000101011000010001100101101100111011101101010101010001111111000110110212121212221211122121222221122121221111222212111122112112111222211111221111111111111111111111111111", "positions_angstrom": [[1.927, 1.31, 7.607], [8.156, 7.458, 14.154], [3.949, 4.829, 5.836], [0.362, 1.265, 5.486], [1.901, 1.433, 5.974], [4.692, 8.739, 5.352], [6.478, 5.785, 12.984], [2.369, 4.428, 5.966], [1.054, 1.728, 12.042], [0.579, 6.617, 7.41], [0.594, 6.825, 11.574], [5.56, 5.263, 11.751], [9.398, 4.539, 7.187], [5.057, 4.369, 8.037], [8.849, 8.543, 6.032], [2.846, 0.21, 5.46], [0.812, 9.434, 11.998], [0.757, 1.27, 8.724], [10.086, 7.746, 5.31], [2.122, 8.178, 5.831], [9.406, 0.616, 11.176], [8.931, 5.666, 12.181], [7.41, 8.107, 5.399], [7.438, 3.297, 8.412], [5.234, 2.682, 9.939], [5.612, 6.641, 6.646], [4.936, 7.889, 9.454], [2.641, 8.138, 10.616], [5.364, 5.053, 6.606], [0.291, 4.26, 11.679], [4.239, 2.767, 11.229], [6.166, 9.104, 7.47], [8.04, 3.655, 6.935], [2.761, 3.284, 10.896], [0.264, 5.16, 9.498], [9.154, 8.008, 9.206], [9.86, 1.13, 7.919], [0.521, 0.384, 11.342], [4.306, 1.242, 11.813], [0.584, 2.623, 9.594], [2.357, 2.89, 5.412], [8.132, 9.125, 9.919], [8.012, 5.938, 13.387], [6.804, 4.389, 6.125], [1.148, 3.073, 11.06], [1.598, 4.3, 7.422], [4.81, 9.109, 11.772], [5.981, 8.136, 6.162], [6.777, 0.393, 11.434], [1.528, 5.65, 5.211], [5.207, 0.069, 11.153], [9.491, 1.085, 6.332], [6.082, 3.831, 9.178], [8.904, 10.156, 5.88], [3.611, 9.394, 7.658], [0.962, 7.053, 5.892], [4.882, 3.873, 12.238], [0.176, 8.458, 9.579], [8.926, 6.61, 9.953], [1.195, 0.224, 9.862], [6.35, 4.958, 10.35], [8.155, 10.134, 11.149], [4.188, 7.859, 10.891], [8.875, 8.168, 7.606], [4.966, 9.235, 8.549], [0.256, 5.11, 7.925], [4.458, 6.434, 11.574], [10.096, 5.668, 10.947], [3.306, 9.262, 6.058], [1.063, 8.196, 10.919], [5.051, 10.491, 9.544], [8.444, 2.309, 6.112], [2.61, 6.484, 24.727], [5.908, 3.477, 17.22], [2.606, 1.235, 24.73], [8.836, 4.255, 16.998], [6.108, 8.924, 24.785], [5.02, 5.552, 18.789], [4.355, 1.274, 22.775], [2.612, 7.293, 15.266], [9.608, 5.113, 23.255], [4.358, 2.527, 24.36], [0.859, 7.776, 24.357], [8.048, 6.474, 20.714], [7.857, 7.777, 24.357], [0.785, 10.172, 19.129], [0.893, 6.276, 20.549], [6.312, 0.244, 21.011], [7.857, 1.277, 22.775], [0.858, 2.526, 24.358], [0.909, 1.101, 20.713], [2.608, 8.924, 24.789], [0.773, 7.535, 18.717], [0.86, 3.998, 22.969], [0.854, 1.275, 22.773], [2.608, 3.676, 24.787], [9.607, 6.481, 24.727], [7.855, 6.526, 22.772], [5.314, 3.287, 20.172], [9.483, 9.182, 19.378], [6.106, 6.483, 24.727], [9.608, 3.672, 24.78], [2.37, 10.244, 21.128], [2.61, 10.363, 23.26], [8.012, 1.425, 20.62], [6.108, 1.234, 24.73], [6.108, 5.113, 23.256], [7.504, 6.377, 16.55], [9.604, 5.257, 21.104], [5.977, 9.873, 19.26], [3.882, 2.151, 19.472], [7.858, 9.25, 22.969], [6.108, 10.363, 23.26], [9.608, 8.921, 24.781], [6.108, 3.675, 24.784], [6.226, 7.023, 17.993], [4.356, 6.524, 22.77], [6.688, 9.533, 14.373], [6.254, 9.24, 17.23], [2.323, 2.409, 20.522], [6.149, 5.727, 21.19], [4.358, 3.997, 22.97], [4.358, 7.775, 24.357], [9.523, 0.024, 21.133], [2.569, 7.59, 20.609], [7.858, 2.527, 24.358], [2.544, 9.146, 19.418], [9.363, 2.447, 17.794], [4.358, 9.248, 22.971], [2.667, 5.233, 21.135], [1.115, 7.156, 16.773], [4.263, 6.348, 20.639], [9.61, 10.362, 23.258], [0.862, 9.249, 22.971], [2.608, 5.112, 23.257], [7.857, 3.999, 22.968], [9.911, 2.077, 19.692], [7.458, 8.102, 19.391], [3.966, 0.083, 19.117], [9.706, 7.736, 20.713], [7.717, 2.962, 19.228], [9.608, 1.23, 24.73], [0.857, 6.524, 22.773], [1.975, 5.303, 16.958], [1.054, 4.755, 19.162], [8.36, 9.234, 12.554], [1.703, 4.138, 17.919], [5.771, 1.308, 18.284], [6.323, 4.149, 19.009], [8.661, 5.478, 16.137], [9.945, 6.311, 16.099], [9.19, 8.963, 17.309], [3.039, 3.379, 18.134], [4.904, 7.138, 16.372], [5.491, 1.243, 15.834], [7.722, 1.761, 16.681], [8.075, 8.965, 14.002], [2.945, 8.341, 17.409], [10.06, 0.753, 16.656], [7.469, 5.542, 18.96], [6.271, 1.993, 17.009], [5.694, 9.971, 15.775], [8.37, 4.992, 14.684], [3.681, 7.974, 16.079], [9.946, 9.799, 16.285], [9.091, 9.729, 14.885], [4.893, 8.087, 19.46], [0.732, 3.103, 17.336], [0.732, 9.087, 15.951], [4.123, 9.316, 15.37], [8.01, 0.138, 19.081]]}, "structure_after_r2SCAN": {"cell_angstrom": [10.5, 10.5, 30.0], "elements": "O O O O Si O O Si O O O Si O O Si O O Si O O O O O O O O O O Si O Si O Si O O Si O Si O O O O Si O Si O O Si O O Si Si Si O O Si O O O O O Si Si O Si Si O Si Si Si O O O O O O O O O O Hf Hf Hf Hf Hf O Hf O O Hf Hf O O O O O O O O Hf O O O Hf Hf O Hf O O Hf Hf O Hf O O Hf O O O O O O Hf O O Hf Hf Hf O O Hf Hf Hf O Hf O O O O O O O O O O O P O Ge P O O O O O O P O O O P Ge O P P O O O O O O", "tags": "010000101011000010001100101101100111011101101010101010001111111000110110212121212221211122121222221122121221111222212111122112112111222211111221111111111111111111111111111", "positions_angstrom": [[1.927, 1.31, 7.607], [8.604, 6.742, 13.972], [3.949, 4.829, 5.836], [0.362, 1.265, 5.486], [1.901, 1.433, 5.974], [4.692, 8.739, 5.352], [6.509, 5.58, 12.988], [2.369, 4.428, 5.966], [0.993, 1.642, 12.04], [0.579, 6.617, 7.41], [0.274, 6.789, 11.706], [5.535, 5.166, 11.744], [9.398, 4.539, 7.187], [5.057, 4.369, 8.037], [8.849, 8.543, 6.032], [2.846, 0.21, 5.46], [0.902, 9.351, 12.013], [0.757, 1.27, 8.724], [10.086, 7.746, 5.31], [2.122, 8.178, 5.831], [9.35, 0.361, 11.341], [8.761, 5.038, 11.84], [7.41, 8.107, 5.399], [7.438, 3.297, 8.412], [5.273, 2.608, 9.91], [5.612, 6.641, 6.646], [4.84, 7.873, 9.442], [2.498, 7.771, 10.626], [5.364, 5.053, 6.606], [0.499, 4.263, 11.696], [4.282, 2.651, 11.197], [6.166, 9.104, 7.47], [8.04, 3.655, 6.935], [2.794, 3.088, 10.841], [0.312, 5.13, 9.497], [9.101, 7.924, 9.197], [9.86, 1.13, 7.919], [0.49, 0.274, 11.356], [4.371, 1.162, 11.841], [0.561, 2.597, 9.622], [2.357, 2.89, 5.412], [8.041, 9.002, 9.905], [8.072, 5.326, 13.199], [6.804, 4.389, 6.125], [1.191, 2.986, 11.077], [1.598, 4.3, 7.422], [4.56, 9.02, 11.771], [5.981, 8.136, 6.162], [6.744, 0.033, 11.68], [1.528, 5.65, 5.211], [5.184, -0.085, 11.223], [9.491, 1.085, 6.332], [6.074, 3.797, 9.162], [8.904, 10.156, 5.88], [3.611, 9.394, 7.658], [0.962, 7.053, 5.892], [4.857, 3.777, 12.219], [0.095, 8.392, 9.66], [8.884, 6.496, 9.882], [1.115, 0.18, 9.85], [6.304, 4.912, 10.338], [8.124, 9.847, 11.246], [4.077, 7.736, 10.864], [8.875, 8.168, 7.606], [4.966, 9.235, 8.549], [0.256, 5.11, 7.925], [4.482, 6.37, 11.607], [10.063, 5.526, 10.903], [3.306, 9.262, 6.058], [0.96, 8.053, 10.992], [5.137, 10.434, 9.604], [8.444, 2.309, 6.112], [2.682, 5.228, 24.567], [5.926, 2.276, 17.109], [2.678, -0.021, 24.57], [8.698, 3.08, 16.579], [6.18, 7.668, 24.626], [5.053, 4.366, 18.636], [4.427, 0.018, 22.616], [2.607, 6.202, 15.087], [9.681, 3.857, 23.096], [4.43, 1.272, 24.2], [0.932, 6.52, 24.197], [8.103, 5.236, 20.539], [7.929, 6.521, 24.197], [0.851, 8.963, 18.984], [0.942, 5.075, 20.384], [6.384, -0.995, 20.892], [7.93, 0.021, 22.615], [0.931, 1.27, 24.198], [0.976, -0.119, 20.539], [2.681, 7.669, 24.629], [0.781, 6.371, 18.544], [0.932, 2.742, 22.809], [0.926, 0.02, 22.614], [2.681, 2.42, 24.627], [9.679, 5.225, 24.568], [7.928, 5.271, 22.613], [5.275, 2.081, 19.967], [9.54, 7.966, 19.225], [6.179, 5.227, 24.567], [9.681, 2.416, 24.621], [2.421, 9.009, 20.983], [2.683, 9.107, 23.101], [8.081, 0.198, 20.462], [6.18, -0.022, 24.57], [6.18, 3.857, 23.096], [7.52, 5.322, 16.342], [9.657, 4.023, 20.94], [6.02, 8.665, 19.142], [3.902, 0.978, 19.132], [7.93, 7.994, 22.81], [6.18, 9.107, 23.1], [9.681, 7.665, 24.621], [6.181, 2.419, 24.624], [6.247, 5.847, 17.822], [4.428, 5.268, 22.61], [6.756, 8.458, 14.272], [6.279, 8.044, 17.109], [2.393, 1.158, 20.255], [6.221, 4.438, 21.015], [4.43, 2.742, 22.81], [4.43, 6.519, 24.198], [9.598, -1.198, 20.972], [2.612, 6.352, 20.431], [7.931, 1.272, 24.198], [2.611, 7.936, 19.268], [9.389, 1.394, 17.646], [4.43, 7.992, 22.811], [2.725, 4.005, 20.979], [1.097, 6.095, 16.572], [4.313, 5.116, 20.484], [9.682, 9.107, 23.098], [0.934, 7.993, 22.811], [2.681, 3.857, 23.097], [7.93, 2.743, 22.808], [9.966, 0.88, 19.522], [7.501, 6.886, 19.245], [4.006, -1.11, 18.95], [9.754, 6.506, 20.56], [7.759, 1.802, 19.122], [9.681, -0.025, 24.57], [0.929, 5.268, 22.613], [2.025, 4.282, 16.82], [1.111, 3.589, 18.995], [8.423, 8.709, 12.476], [1.716, 3.066, 17.688], [5.855, 0.103, 18.171], [6.343, 2.97, 18.875], [8.64, 4.403, 15.863], [9.968, 5.151, 15.98], [9.256, 7.876, 17.138], [3.006, 2.226, 17.842], [4.878, 5.949, 16.246], [5.528, 0.082, 15.735], [7.781, 0.578, 16.576], [8.222, 8.213, 13.872], [2.955, 7.214, 17.245], [10.204, -0.302, 16.707], [7.511, 4.348, 18.755], [6.33, 0.807, 16.896], [5.733, 8.811, 15.659], [8.383, 4.176, 14.342], [3.693, 6.823, 15.919], [10.015, 8.797, 16.187], [9.112, 9.013, 14.855], [4.92, 6.891, 19.346], [0.666, 2.146, 17.064], [0.752, 8.054, 15.752], [4.178, 8.153, 15.22], [8.051, -1.087, 18.956]]}, "run_times": ["melt and quench of 2 cells with the learned potential PET-MAD, 64 runs (171 atoms): 2,592 to 8,457 s each on 4 vCPUs (AMD EPYC, Intel Xeon).", "r²SCAN relaxation, 127 runs (171 atoms): 116 to 1,870 s each on 16 vCPUs (AMD EPYC, Intel Xeon).", "HSE06 single point, 4 runs (171 atoms): 499 to 594 s each on 16 vCPUs (AMD EPYC)."]}